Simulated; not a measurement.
{"formula": "MnNi6Al5", "space_group": "Cmmm", "property": "plasma frequency and Fermi velocity", "method": {"name": "r²SCAN", "program": "The DFT code and BoltzTraP2 26.3.1", "known_error": "In our tests on 28 metals, its plasma frequencies missed the measured ones by 13% in the median and were mostly too high, most of all in the magnets Fe and FeSn, at 1.7 and 2.6 times the measured."}, "notes": ["BoltzTraP2 interpolated the bands from 2236 irreducible k-points. The sums over the Fermi surface are at 300 K, without spin–orbit coupling. The plasma frequency is Drude's, unscreened. All electrons are taken to have one mean free path λ, which isn't calculated. Correlations that make electrons heavier are left out.", "These are the figures of the magnetic order that is given, and can change much with that order.", "The remaining notes are on the crystal's structure and ground state.", "r²SCAN can give a metal moments that are too large, or that the real one lacks, and can choose the wrong order."], "structure": {"cell": {"a": 4.05, "b": 12.159, "c": 5.764}, "sites": [["Mn", "2a", 0, 0, 0], ["Ni", "4l", 0, 0.5, 0.2556], ["Ni", "8n", 0, 0.1687, 0.2514], ["Al", "2d", 0, 0, 0.5], ["Al", "4i", 0, 0.3353, 0], ["Al", "4j", 0, 0.3331, 0.5]], "relaxed_in": "r²SCAN", "starting_structure": "a calculated one from the Alexandria database"}, "values": {"plasma_frequency_eV": 4.22, "rms_fermi_velocity_1e5_m_per_s": 4.38, "resistivity_times_mean_free_path_1e-16_ohm_m2": 12.7, "lowest_plasma_frequency_eV": 3.5, "highest_plasma_frequency_eV": 4.99, "resistivity_times_mean_free_path_along_best_axis_1e-16_ohm_m2": 9.45, "resistivity_times_mean_free_path_along_worst_axis_1e-16_ohm_m2": 17.8}, "ground_state": {"method": "r²SCAN", "program": "dft", "energy_above_hull_meV_per_atom": 10, "magnetic_order": "antiferromagnetic"}, "notes_on_the_results": {"notes": ["The plasma frequency is 4.99 eV along a, 4.02 along b and 3.50 along c, with a root mean square of 4.22. On their own k-mesh, these sums have 0.42 states per eV and atom at the Fermi level.", "The resistivity times λ is 9.45 × 10⁻¹⁶ Ω m² along a, 13.5 along b and 17.8 along c, with a harmonic mean of 12.7."]}, "run_times": {"this_property": ["r²SCAN single point with band energies, 24 runs (24 atoms, 288 k-points, spin-polarised): from 32 s (bands at 60 k-points) to 99 s (bands at 280 k-points) on 16 vCPUs (AMD EPYC), summing to 30 min.", "BoltzTraP2, band interpolation and Boltzmann transport, 5 runs (24 atoms, 24 bands): from 8 s (60 irreducible k-points) to 49 s (2,236 irreducible k-points) on 4 vCPUs (AMD EPYC), summing to 88 s.", "Together these used 8.1 vCPU-hours."]}}